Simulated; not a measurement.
{"formula": "Rh4GaSi3", "space_group": "R3", "property": "Bader charges", "method": {"name": "r²SCAN, with Bader's analysis of the density", "program": "our DFT code", "known_error": "In our tests on over 100 crystals, our DFT code's and VASP's mean charges of an element differed by 0.01 e in the median, and by about 0.3 e at most, in perchlorates, where our DFT code's match a calculation with all the electrons."}, "notes": ["A Bader charge is not an oxidation state: in a salt it's usually smaller, and in an alloy it also counts how the atoms share the space.", "Our own script averages the atoms' charges, and gives any maximum of the density on a bond between two like atoms of a non-metal or metalloid to those atoms.", "Electrons between the atoms, as in an electride, count as an atom's unless the density has a maximum there."], "structure": {"cell": {"a": 6.651, "c": 8.276}, "sites": [["Rh", "3a", 0, 0, 0], ["Rh", "9b", 0.0158, 0.7556, 0.4687], ["Ga", "3a", 0, 0, 0.6952], ["Si", "9b", 0.1049, 0.3916, 0.9063]], "relaxed_in": "r²SCAN", "starting_structure": "a calculated one, made by putting other elements into a structure from the Materials Project or the Crystallography Open Database and relaxing it with the learned potential PET-OMat"}, "values": {"mean_charges_e": {"Rh": -0.73, "Ga": 0.67, "Si": 0.75}, "mean_basin_volumes_Å3": {"Rh": 15.7, "Ga": 10.7, "Si": 10.8}}, "ground_state": {"method": "r²SCAN", "program": "our DFT code", "energy_above_hull_meV_per_atom": 43, "magnetic_order": "none"}, "run_times": {"this_property": ["Our DFT code, r²SCAN single point with Bader charges (8 atoms, 864 k-points): 49 s on 4 vCPUs (AMD EPYC)."]}}